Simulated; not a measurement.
{"formula": "La5PtCu2", "space_group": "I4/mcm", "property": "electric field gradients and quadrupole couplings", "method": {"name": "r²SCAN", "program": "dft", "known_error": "These runs use the DFT code's usual PAW data, as the ground state did."}, "notes": ["The gradients are for atoms at rest. Vzz is the tensor's principal value of largest size. A coupling is the size of eQVzz/h, for the isotope's tabulated quadrupole moment Q (Stone, IAEA, INDC(NDS)-0833, 2021). A site's number counts its element's sites in the structure's order.", "Spin–orbit coupling is left out, which can move the gradients at and beside Pt. In our tests it moved some heavy elements' by next to nothing, and Bi's in Bi₂Se₃ by over half.", "We haven't compared a gradient at Pt with measurement, so the known error doesn't cover it.", "The gradients are those of the magnetic state, whose order, uneven filling of the orbitals or slight distortion can give a site a gradient or an asymmetry that the structure's symmetry forbids. Where it makes a site's atoms differ, the largest is given. An NQR line leaves out the hyperfine field of that order, which would split it."], "caution": "Some of these results are doubtful; see the notes after them.", "values": {"sites": {"La1": {"Vzz_1e21_V_per_m2": 8.79, "asymmetry": 0.0, "isotope": "139La", "quadrupole_coupling_size_MHz": 43.8, "highest_NQR_line_MHz": 9.39}, "La2": {"Vzz_1e21_V_per_m2": 7.19, "asymmetry": 0.33, "isotope": "139La", "quadrupole_coupling_size_MHz": 35.8, "highest_NQR_line_MHz": 7.59}, "Pt": {"Vzz_1e21_V_per_m2": -15.2, "asymmetry": 0.0, "Vzz_axis": "along c"}, "Cu": {"Vzz_1e21_V_per_m2": 5.44, "asymmetry": 0.4, "isotope": "63Cu", "quadrupole_coupling_size_MHz": 28.9, "highest_NQR_line_MHz": 14.8}}}, "structure": {"cell": {"a": 7.363, "c": 16.246}, "sites": [["La", "4c", 0, 0, 0], ["La", "16l", 0.1733, 0.6733, 0.1506], ["Pt", "4a", 0, 0, 0.25], ["Cu", "8h", 0.3841, 0.8841, 0]], "relaxed_in": "r²SCAN", "starting_structure": "a calculated one from the Alexandria database"}, "ground_state": {"method": "r²SCAN", "program": "dft", "energy_above_hull_meV_per_atom": 59, "magnetic_order": "ferromagnetic", "kind_of_order_is_decided_in_this_method": false}, "notes_on_the_results": {"notes": ["By Löwdin's projections in the DFT code, Pt's d orbitals hold 8.95 electrons, and dxy + dx²−y² − (dxz + dyz)/2 − dz² is +0.01, with z along the axis of Vzz. These counts move charge from anions to cations, so they compare only between sites with like neighbours, and to about 0.03 electron. A positive imbalance makes Vzz more positive, but uneven p orbitals, which aren't counted, often outweigh it.", "The gradient at Pt is what is left of large parts that cancel.", "At La1, La2 and Cu, a coarser mesh of k-points may change the gradient by up to a quarter, or by 0.04 × 10²¹ V/m² where it is small.", "The remaining notes are on the crystal's structure and ground state.", "The magnetic order is undecided, since a rougher run with opposed spins, which are slight within the atomic spheres, ended near or below parallel spins and wasn't followed up. DFT often gives a metal weak moments that the real one lacks, so this one's may not be real."]}, "run_times": {"this_property": ["r²SCAN single point with electric field gradients (16 atoms, 432 k-points, spin-polarised): 2.7 min on 16 vCPUs (Intel Xeon).", "r²SCAN single point with electric field gradients on a coarser k-mesh as a check (16 atoms, 200 k-points, spin-polarised): 6.6 min on 4 vCPUs (Intel Xeon).", "r²SCAN single point (16 atoms, 200 k-points, spin-polarised): 2.1 min on 16 vCPUs (Intel Xeon).", "Together these used 1.7 vCPU-hours."]}}